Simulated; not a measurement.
{"material": "amorphous SiO₂/largely crystalline HfO₂ with an oxide layer of 75% Al and 25% Gd", "family": "dipole layers between amorphous silica and largely crystalline hafnia", "design": {"dopant": "Al", "codopant": "Gd", "share": 25}, "added_cations_1e14_per_cm2": {"Al": 5.44, "Gd": 1.81}, "method": "Learned potentials made this structure. NEP89 quenched the two films, and PET-MAD relaxed them, and then, with every mass set to 25 u, melted the middle of the stack at 5000 K, held it at 3200 K for 4.5 ps, cooled it to 1400 K in 9 ps and then to 100 K, and relaxed it. r²SCAN in VASP at 420 eV (PAW, Γ point, dipole correction) then relaxed it for up to 12 steps, towards 0.12 eV/Å. Atoms tagged 0 stayed where the potentials put them, and those tagged 2 moved as one body. A threshold shift is the vacuum step of a blank, which is the same stack with a layer of HfO₂, less this stack's. The learned potential is poor for open 4f shells, so it melted Y in place of Gd, and only the DFT relaxation tells the two apart. There Gd is trivalent, with its 4f electrons held in the core, so their levels are left out of the gap. Our DFT code has no PAW file of Eu, Gd or Yb with 4f in the core, so VASP calculated these cells. The undoped ones are our DFT code's.", "check_against_measurements": "This method missed its check: for six elements, differences between mean shifts were 0.32 V off, where 0.25 was allowed and predicting no change gives 0.44. That supports a large change's direction, and not its size. The other quantities are unchecked. Measured with Al alone, in other stacks: +40 mV for each 10¹⁴/cm² (Suarez-Segovia et al., IEEE Electron Device Letters), and +0.12 V for 0.56 nm of its oxide (Zheng et al., IEEE Transactions on Electron Devices, 2022). Measured with Gd alone, in other stacks: about −0.35 V from a cap of unknown dose, though +0.11 V without the gate's silicon overlayer (Caraveo-Frescas et al., Applied Physics Letters, 2012).", "limits": "There is no silicon channel, gate metal or fixed charge, and the layer was put at the interface by hand. The potentials have no explicit long-range electrostatics. PET-MAD's energies favour large dipoles more than r²SCAN's do, so it probably exaggerates differences between layers. The slab's free faces can set its gap. The melt's height is fixed by an assumed volume for each oxide, which the added thickness mostly repeats.", "note": "This is one small glass. Its step scatters from glass to glass by 0.6 to 1.2 V, depending on the layer, so only the mean of many is a prediction. A state's shares are of its weight inside VASP's PAW spheres, and another division would give other shares.", "zero_of_the_shifts": "The blank only adds HfO₂ to HfO₂, which should shift nothing, yet its vacuum step lies 0.26 ± 0.05 V from that of the stack with no layer, for an unknown cause. So the zero of these shifts is unsure by about that much, and those from the blank were mostly more negative than the measured ones. This layer's mean shift is negative from the blank and positive from the stack with no layer, so the calculation doesn't show which way it moves a threshold.", "threshold_shift_of_all_cells_V": {"mean": -0.094, "standard_error": 0.076, "cells": 127, "mean_from_the_stack_with_no_layer": 0.171}, "r2SCAN": {"vacuum_step_hafnia_less_silica_eV": -0.52, "slab_gap_eV": 3.575, "highest_filled_state_shares": {"O": 0.94, "Si": 0.0, "Hf": 0.06, "Al": 0.0, "Gd": 0.0}, "lowest_empty_state_shares": {"O": 0.23, "Si": 0.01, "Hf": 0.63, "Al": 0.02, "Gd": 0.11}, "threshold_shift_V": -1.386, "largest_force_left_eV_per_angstrom": 0.107, "dopants": {"Al": {"effective_coordination_number": 4.21, "oxygen_bond_angstrom": 1.803, "share_of_its_oxygens_on_Si": 0.52, "share_of_its_oxygens_on_Hf": 0.57}, "Gd": {"effective_coordination_number": 4.73, "oxygen_bond_angstrom": 2.294, "share_of_its_oxygens_on_Si": 0.55, "share_of_its_oxygens_on_Hf": 0.45}}, "Si_O_Si_bridges": 40, "oxygens_on_one_Si": 16, "O_O_bonds": 0}, "structure_from_the_learned_potentials": {"cell_angstrom": [10.5, 10.5, 29.0], "elements": "O O O O O Si O Si O O O O Si O Si O Si O Si O O O O Si O Si Si Si O Si O O O Si O Si Si O Si Si O O Si O O Si O Si O O O O O O O Si Si O O O O Si O O O O O O Si O O Si O Hf O O O O Hf Hf O O Hf O O Hf O O Hf O Hf O O O O O Hf O Hf O O O O O O O Hf O O O Hf Hf Hf O O Hf O Hf Hf O O O Hf Hf Hf O O O O O O Hf Hf Hf O O Hf O O O O O O Hf Al Al Al O O Gd O Al O O O O O Gd O Al O Al O O", "tags": "00010111010101100110000000010110111000000010110111001100010111111011110112222121121122112121222212112222122121122112121222111122211211121111121211111111111111111111", "positions_angstrom": [[1.98, 3.914, 8.07], [7.871, 2.614, 8.188], [5.545, 5.747, 6.692], [5.046, 7.966, 10.375], [4.013, 0.08, 6.111], [1.861, 0.828, 12.194], [3.244, 4.256, 10.665], [2.17, 5.359, 11.122], [9.98, 6.447, 5.31], [9.955, 1.044, 14.917], [4.756, 4.007, 8.459], [5.967, 0.435, 11.726], [0.583, 4.335, 8.799], [7.176, 9.477, 10.029], [5.908, 0.961, 15.804], [0.914, 9.46, 9.049], [7.845, 2.907, 6.572], [1.083, 2.062, 12.932], [2.077, 10.421, 9.604], [8.814, 4.104, 6.051], [8.344, 1.584, 5.737], [6.611, 7.559, 8.369], [1.002, 4.284, 5.656], [5.262, 9.753, 6.728], [1.362, 9.98, 6.535], [8.335, 0.04, 6.259], [10.143, 5.045, 6.15], [0.623, 2.102, 14.468], [5.351, 8.254, 6.104], [6.087, 5.651, 12.289], [1.405, 9.947, 12.836], [2.798, 0.661, 8.363], [8.653, 2.483, 13.09], [7.504, 0.156, 11.083], [3.475, 0.996, 12.266], [9.176, 7.733, 5.948], [5.084, 4.227, 6.89], [10.095, 8.07, 7.245], [2.203, 3.553, 6.482], [0.196, 9.522, 7.6], [6.27, 3.27, 6.322], [4.989, 9.603, 8.315], [4.872, 1.67, 11.837], [9.394, 0.018, 7.514], [8.387, 1.255, 10.323], [4.717, 3.985, 10.064], [2.123, 1.965, 6.177], [3.606, 8.104, 11.067], [8.177, 10.21, 12.505], [5.684, 5.085, 10.795], [6.756, 10.362, 6.599], [8.835, 9.25, 5.33], [3.902, 8.066, 12.677], [5.685, 2.592, 15.529], [10.26, 2.956, 8.972], [2.582, 0.539, 6.764], [6.294, 7.138, 6.821], [3.042, 9.481, 10.484], [7.734, 7.048, 6.14], [6.563, 7.158, 12.473], [8.5, 3.763, 10.732], [8.565, 3.925, 12.376], [7.178, 4.612, 12.891], [2.652, 6.859, 10.705], [1.461, 0.996, 10.632], [10.331, 5.324, 7.752], [5.016, 2.42, 10.414], [0.843, 5.039, 10.245], [8.757, 2.652, 9.558], [5.234, 2.681, 12.98], [3.7, 4.014, 6.073], [5.958, 8.699, 9.286], [4.11, 7.104, 15.258], [1.825, 7.287, 22.162], [5.323, 0.604, 23.69], [0.075, 0.917, 21.864], [5.322, 3.411, 23.628], [10.051, 4.652, 18.718], [8.826, 2.037, 22.158], [5.845, 7.066, 16.517], [2.977, 8.176, 17.411], [1.823, 0.604, 23.685], [2.08, 3.49, 16.506], [6.464, 5.161, 16.086], [5.326, 8.664, 23.636], [5.326, 7.288, 22.167], [1.688, 5.504, 16.295], [2.762, 0.443, 17.549], [3.576, 9.953, 23.262], [1.803, 7.677, 19.888], [0.077, 9.955, 23.26], [7.7, 7.063, 17.647], [3.574, 0.918, 21.87], [8.825, 5.852, 23.688], [5.32, 5.85, 23.69], [7.079, 8.696, 21.685], [3.472, 1.408, 19.265], [0.075, 6.17, 21.868], [0.781, 0.335, 17.088], [5.401, 7.331, 20.11], [1.823, 5.851, 23.683], [3.574, 6.171, 21.868], [1.821, 3.411, 23.623], [7.074, 6.172, 21.875], [5.285, 1.981, 19.973], [3.568, 3.441, 21.673], [0.072, 4.7, 23.252], [3.726, 4.056, 15.446], [0.074, 8.691, 21.682], [0.607, 10.481, 19.059], [0.035, 2.992, 19.525], [3.571, 4.701, 23.254], [5.324, 2.037, 22.161], [8.835, 2.096, 19.93], [9.742, 4.951, 12.858], [7.076, 9.954, 23.266], [7.585, 10.148, 19.204], [1.824, 2.036, 22.154], [7.023, 1.553, 19.139], [1.828, 8.662, 23.631], [8.824, 3.413, 23.626], [0.07, 3.442, 21.669], [0.425, 5.583, 14.293], [5.254, 3.918, 17.168], [0.107, 8.655, 19.514], [4.73, 10.327, 15.485], [7.073, 3.445, 21.675], [7.075, 0.922, 21.876], [8.826, 8.663, 23.64], [4.786, 5.376, 13.326], [6.952, 3.511, 18.177], [7.073, 4.702, 23.259], [7.072, 8.304, 19.393], [3.779, 8.242, 19.376], [8.91, 7.631, 19.976], [8.83, 0.605, 23.687], [8.932, 8.016, 15.983], [1.848, 2.196, 20.064], [3.525, 3.032, 17.9], [7.013, 8.151, 15.25], [0.586, 2.352, 17.612], [3.584, 8.695, 21.68], [10.057, 8.947, 17.389], [8.826, 7.29, 22.168], [3.35, 6.636, 13.65], [3.031, 6.581, 16.623], [8.508, 0.922, 13.825], [4.117, 10.078, 19.532], [1.865, 1.746, 15.456], [8.451, 5.001, 17.389], [2.103, 5.384, 12.768], [1.053, 8.941, 14.184], [9.502, 6.133, 15.669], [7.104, 0.472, 14.799], [1.667, 7.274, 14.197], [4.362, 5.788, 17.56], [0.431, 3.657, 14.978], [6.151, 8.994, 13.421], [5.519, 8.427, 17.916], [4.982, 3.769, 14.247], [9.844, 8.702, 14.447], [3.341, 9.688, 16.426], [1.757, 9.647, 15.63], [6.166, 1.024, 17.387]]}, "structure_after_r2SCAN": {"cell_angstrom": [10.5, 10.5, 29.0], "elements": "O O O O O Si O Si O O O O Si O Si O Si O Si O O O O Si O Si Si Si O Si O O O Si O Si Si O Si Si O O Si O O Si O Si O O O O O O O Si Si O O O O Si O O O O O O Si O O Si O Hf O O O O Hf Hf O O Hf O O Hf O O Hf O Hf O O O O O Hf O Hf O O O O O O O Hf O O O Hf Hf Hf O O Hf O Hf Hf O O O Hf Hf Hf O O O O O O Hf Hf Hf O O Hf O O O O O O Hf Al Al Al O O Gd O Al O O O O O Gd O Al O Al O O", "tags": "00010111010101100110000000010110111000000010110111001100010111111011110112222121121122112121222212112222122121122112121222111122211211121111121211111111111111111111", "positions_angstrom": [[1.98, 3.914, 8.07], [7.871, 2.614, 8.188], [5.545, 5.747, 6.692], [4.995, 7.93, 10.324], [4.013, 0.08, 6.111], [1.895, 0.886, 12.18], [3.276, 4.302, 10.63], [2.176, 5.362, 11.105], [9.98, 6.447, 5.31], [9.958, 1.026, 14.875], [4.756, 4.007, 8.459], [5.994, 0.515, 11.771], [0.583, 4.335, 8.799], [7.116, 9.493, 10.05], [5.941, 0.857, 15.771], [0.914, 9.46, 9.049], [7.845, 2.907, 6.572], [1.035, 2.09, 12.875], [2.076, 10.43, 9.606], [8.814, 4.104, 6.051], [8.344, 1.584, 5.737], [6.611, 7.559, 8.369], [1.002, 4.284, 5.656], [5.262, 9.753, 6.728], [1.362, 9.98, 6.535], [8.335, 0.04, 6.259], [10.143, 5.045, 6.15], [0.617, 2.087, 14.424], [5.351, 8.254, 6.104], [6.126, 5.718, 12.229], [1.46, 9.991, 12.816], [2.798, 0.661, 8.363], [8.607, 2.488, 13.086], [7.496, 0.175, 11.082], [3.498, 1.131, 12.274], [9.176, 7.733, 5.948], [5.084, 4.227, 6.89], [10.095, 8.07, 7.245], [2.203, 3.553, 6.482], [0.196, 9.522, 7.6], [6.27, 3.27, 6.322], [4.989, 9.603, 8.315], [4.933, 1.787, 11.928], [9.394, 0.018, 7.514], [8.393, 1.245, 10.295], [4.755, 4.028, 10.062], [2.123, 1.965, 6.177], [3.582, 8.112, 11.054], [8.21, 10.201, 12.463], [5.728, 5.148, 10.737], [6.756, 10.362, 6.599], [8.835, 9.25, 5.33], [3.904, 8.078, 12.652], [5.635, 2.453, 15.59], [10.26, 2.956, 8.972], [2.582, 0.539, 6.764], [6.294, 7.138, 6.821], [3.044, 9.506, 10.492], [7.734, 7.048, 6.14], [6.604, 7.228, 12.373], [8.495, 3.758, 10.716], [8.582, 3.926, 12.356], [7.231, 4.694, 12.849], [2.598, 6.886, 10.706], [1.482, 1.026, 10.616], [10.331, 5.324, 7.752], [5.095, 2.5, 10.483], [0.845, 5.03, 10.241], [8.76, 2.647, 9.552], [5.326, 2.781, 13.074], [3.7, 4.014, 6.073], [5.939, 8.688, 9.289], [4.133, 7.069, 15.204], [1.895, 7.14, 21.992], [5.393, 0.457, 23.52], [0.145, 0.771, 21.693], [5.392, 3.264, 23.458], [10.127, 4.552, 18.57], [8.896, 1.89, 21.987], [5.902, 6.943, 16.397], [3.002, 8.11, 17.334], [1.893, 0.458, 23.515], [2.15, 3.416, 16.399], [6.281, 4.942, 15.719], [5.397, 8.518, 23.466], [5.396, 7.141, 21.996], [1.735, 5.442, 16.194], [2.829, 0.415, 17.418], [3.646, 9.806, 23.091], [1.871, 7.505, 19.755], [0.147, 9.808, 23.089], [7.709, 6.811, 17.48], [3.645, 0.772, 21.7], [8.896, 5.705, 23.517], [5.39, 5.704, 23.52], [7.149, 8.549, 21.515], [3.53, 1.281, 19.164], [0.145, 6.024, 21.698], [0.834, 0.244, 17.025], [5.477, 7.208, 19.965], [1.894, 5.704, 23.513], [3.645, 6.024, 21.697], [1.891, 3.265, 23.452], [7.144, 6.025, 21.704], [5.351, 1.843, 19.825], [3.638, 3.294, 21.502], [0.142, 4.554, 23.082], [3.772, 4.011, 15.407], [0.145, 8.545, 21.512], [0.763, 10.295, 18.953], [0.106, 2.894, 19.399], [3.641, 4.554, 23.084], [5.394, 1.89, 21.991], [8.924, 1.967, 19.765], [9.813, 4.885, 12.821], [7.146, 9.807, 23.096], [7.652, 10.004, 19.129], [1.894, 1.889, 21.984], [7.103, 1.415, 19.042], [1.898, 8.516, 23.461], [8.894, 3.266, 23.456], [0.14, 3.295, 21.499], [0.504, 5.533, 14.232], [5.236, 3.819, 17.153], [0.184, 8.489, 19.378], [4.782, 10.209, 15.41], [7.143, 3.298, 21.505], [7.145, 0.775, 21.706], [8.897, 8.517, 23.469], [4.832, 5.446, 13.26], [6.992, 3.387, 18.016], [7.143, 4.555, 23.088], [7.145, 8.162, 19.263], [3.839, 8.108, 19.265], [8.974, 7.478, 19.816], [8.9, 0.458, 23.517], [8.95, 7.953, 15.872], [1.888, 2.061, 19.918], [3.54, 2.955, 17.843], [7.036, 8.072, 15.177], [0.602, 2.224, 17.502], [3.654, 8.548, 21.51], [10.057, 8.834, 17.302], [8.896, 7.144, 21.997], [3.384, 6.623, 13.597], [3.075, 6.512, 16.559], [8.527, 0.897, 13.778], [4.158, 9.945, 19.353], [1.914, 1.72, 15.332], [8.58, 4.777, 17.155], [2.145, 5.342, 12.747], [1.074, 8.925, 14.109], [9.548, 6.105, 15.517], [7.126, 0.425, 14.733], [1.683, 7.258, 14.11], [4.429, 5.731, 17.492], [0.417, 3.624, 14.98], [6.102, 9.031, 13.405], [5.592, 8.29, 17.784], [5.246, 3.934, 14.362], [9.866, 8.706, 14.387], [3.377, 9.607, 16.344], [1.786, 9.594, 15.563], [6.311, 0.809, 17.328]]}, "run_times": ["melt and quench of 2 cells with the learned potential PET-MAD, 64 runs (164 atoms): 2,095 to 5,584 s each on 4 vCPUs (AMD EPYC, Intel Xeon).", "r²SCAN relaxation in VASP, 128 runs (164 atoms): 663 to 18,390 s each on 16 vCPUs (AMD EPYC, Intel Xeon).", "HSE06 single point in VASP, 4 runs (164 atoms): 1,049 to 1,639 s each on 16 vCPUs (AMD EPYC, Intel Xeon)."]}